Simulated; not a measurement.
{"material": "amorphous SiO₂/largely crystalline HfO₂ with an oxide layer of 75% Po and 25% Ga", "family": "dipole layers between amorphous silica and largely crystalline hafnia", "design": {"dopant": "Po", "codopant": "Ga", "share": 25}, "added_cations_1e14_per_cm2": {"Ga": 1.81, "Po": 5.44}, "method": "Learned potentials made this structure. NEP89 quenched the two films, and PET-MAD relaxed them, and then, with every mass set to 25 u, melted the middle of the stack at 5000 K, held it at 3200 K for 4.5 ps, cooled it to 1400 K in 9 ps and then to 100 K, and relaxed it. r²SCAN at 500 eV (PAW, Γ point, dipole correction) then relaxed it for up to 12 steps, towards 0.12 eV/Å. Atoms tagged 0 stayed where the potentials put them, and those tagged 2 moved as one body. The undoped stacks' and crystalline oxides' values were calculated beforehand in the DFT code, with the same PAW files. A threshold shift is the vacuum step of a blank, which is the same stack with a layer of HfO₂, less this stack's.", "check_against_measurements": "This method missed its check: for six elements, differences between mean shifts were 0.32 V off, where 0.25 was allowed and predicting no change gives 0.44. That supports a large change's direction, and not its size. The other quantities are unchecked. No measured shift was compared for Ga. No measured shift was compared for Po.", "limits": "There is no silicon channel, gate metal or fixed charge, and the layer was put at the interface by hand. The potentials have no explicit long-range electrostatics. PET-MAD's energies favour large dipoles more than r²SCAN's do, so it probably exaggerates differences between layers. The slab's free faces can set its gap. The melt's height is fixed by an assumed volume for each oxide, which the added thickness mostly repeats.", "note": "This is one small glass. Its step scatters from glass to glass by 0.6 to 1.2 V, depending on the layer, so only the mean of many is a prediction. A state's shares are as the DFT code divides it among the atoms, and another division would give other shares.", "zero_of_the_shifts": "The blank only adds HfO₂ to HfO₂, which should shift nothing, yet its vacuum step lies 0.26 ± 0.05 V from that of the stack with no layer, for an unknown cause. So the zero of these shifts is unsure by about that much, and those from the blank were mostly more negative than the measured ones.", "threshold_shift_of_all_cells_V": {"mean": -0.705, "standard_error": 0.066, "cells": 123, "mean_from_the_stack_with_no_layer": -0.446}, "r2SCAN": {"vacuum_step_hafnia_less_silica_eV": -1.795, "slab_gap_eV": 2.369, "highest_filled_state_shares": {"Si": 0.05, "O": 0.95, "Hf": 0.0, "Po": 0.0, "Ga": 0.0}, "lowest_empty_state_shares": {"Si": 0.01, "O": 0.47, "Hf": 0.03, "Po": 0.48, "Ga": 0.01}, "threshold_shift_V": -0.288, "largest_force_left_eV_per_angstrom": 0.106, "dopants": {"Ga": {"effective_coordination_number": 4.2, "oxygen_bond_angstrom": 1.889, "share_of_its_oxygens_on_Si": 0.0, "share_of_its_oxygens_on_Hf": 0.89}, "Po": {"effective_coordination_number": 3.5, "oxygen_bond_angstrom": 2.066, "share_of_its_oxygens_on_Si": 0.44, "share_of_its_oxygens_on_Hf": 0.33}}, "Si_O_Si_bridges": 43, "oxygens_on_one_Si": 11, "O_O_bonds": 0}, "structure_from_the_learned_potentials": {"cell_angstrom": [10.5, 10.5, 29.0], "elements": "Si Si Si O O Si O Si O O O O O Si O Si O Si O O O Si O O Si O O O O O Si Si Si O Si Si O Si O O O O Si O Si O O O O O Si Si O O O Si Si O O O Si O O Si O O O O O O O O Hf O O O Hf O O O O O O O O O O O Hf Hf O O O O Hf O Hf Hf Hf Hf Hf O O O O Hf O Hf O Hf Hf O O O O Hf O O Hf O Hf Hf Hf O O Hf Hf O Hf Hf O O O O Hf O O O O O O O O O Po O O O O O Po Ga Po O O O O Ga Po O O Po O O Po O O", "tags": "10000010011110101010001000001111110011000001101000111111111011110110100012221221221222211111122111212121121212221121112221122111221221211122122111111111111111111111111", "positions_angstrom": [[5.176, 5.275, 11.163], [4.351, 6.326, 8.61], [2.448, 8.462, 7.761], [2.838, 4.144, 5.921], [7.627, 9.33, 5.064], [5.653, 1.527, 7.511], [5.208, 0.701, 8.801], [7.677, 0.293, 5.758], [6.146, 0.677, 6.191], [2.418, 4.623, 12.823], [2.685, 6.066, 17.944], [4.05, 6.129, 10.173], [6.002, 6.815, 11.387], [7.079, 5.138, 5.864], [8.741, 10.302, 11.644], [1.261, 4.443, 6.171], [1.438, 4.059, 10.348], [0.442, 7.311, 6.112], [4.983, 9.036, 10.283], [1.574, 8.473, 6.378], [0.241, 3.421, 5.37], [9.214, 2.897, 5.686], [8.771, 5.115, 11.927], [8.537, 1.519, 5.027], [8.112, 7.9, 5.694], [5.745, 7.101, 8.452], [7.882, 7.853, 7.314], [10.353, 6.924, 7.563], [9.32, 4.199, 9.572], [0.151, 6.172, 18.189], [0.049, 7.637, 9.042], [9.657, 10.338, 10.318], [8.145, 5.032, 10.422], [0.293, 6.268, 9.92], [7.291, 6.694, 8.304], [4.309, 4.074, 6.6], [4.062, 8.234, 12.628], [3.759, 4.864, 13.752], [3.362, 9.729, 8.109], [4.557, 2.524, 6.912], [8.149, 4.062, 5.302], [8.451, 0.153, 7.176], [8.473, 1.536, 8.044], [9.61, 8.847, 9.606], [4.192, 10.164, 9.449], [7.405, 5.312, 7.455], [1.475, 8.386, 9.041], [3.285, 7.091, 7.676], [7.002, 2.208, 8.114], [9.685, 7.836, 5.259], [5.386, 8.253, 11.665], [8.008, 5.419, 15.293], [8.135, 6.495, 9.647], [4.129, 3.835, 10.978], [8.712, 4.735, 16.551], [8.14, 9.212, 12.661], [2.003, 0.674, 11.47], [9.077, 1.055, 9.445], [0.65, 0.294, 10.695], [4.376, 4.826, 8.034], [2.602, 3.69, 11.429], [4.079, 3.376, 14.516], [2.143, 2.209, 11.934], [0.376, 4.686, 9.311], [0.984, 4.418, 7.791], [3.228, 0.397, 10.49], [1.999, 10.287, 12.819], [9.368, 2.627, 7.284], [6.544, 9.109, 12.466], [7.318, 6.586, 5.129], [1.026, 5.926, 5.533], [5.529, 4.662, 5.674], [1.59, 9.9, 19.863], [3.852, 6.41, 22.15], [6.34, 1.163, 23.909], [3.852, 9.909, 22.152], [6.674, 2.84, 19.886], [6.382, 6.41, 21.953], [1.135, 6.406, 21.974], [7.037, 4.285, 14.597], [6.339, 4.661, 23.907], [3.54, 1.156, 23.97], [5.252, 1.116, 20.335], [8.779, 8.158, 23.973], [1.094, 4.656, 23.93], [6.34, 8.166, 23.903], [9.109, 2.903, 22.158], [1.282, 4.421, 15.883], [6.69, 9.909, 19.823], [5.115, 6.524, 16.231], [7.733, 4.61, 20.002], [2.545, 4.551, 20.009], [8.25, 9.812, 18.378], [6.381, 9.917, 21.949], [2.391, 6.407, 23.553], [7.775, 8.156, 20.172], [1.42, 6.264, 19.84], [9.12, 4.528, 18.479], [10.227, 1.154, 22.453], [9.239, 1.18, 18.675], [7.632, 9.908, 23.537], [5.722, 10.398, 18.12], [1.136, 9.908, 21.972], [10.069, 8.312, 16.701], [2.547, 7.946, 19.844], [2.391, 2.905, 23.553], [8.127, 6.456, 18.397], [10.224, 4.654, 22.455], [5.24, 8.285, 20.134], [7.632, 6.407, 23.54], [2.391, 9.907, 23.554], [9.109, 9.906, 22.156], [0.06, 8.105, 20.213], [6.993, 6.681, 15.608], [6.384, 2.906, 21.95], [1.322, 2.861, 19.831], [5.25, 2.892, 18.472], [7.82, 1.126, 20.159], [7.632, 2.904, 23.539], [3.539, 8.157, 23.969], [4.97, 4.659, 22.434], [4.101, 4.596, 18.64], [6.684, 6.444, 19.86], [1.136, 2.901, 21.971], [3.855, 2.908, 22.154], [9.279, 8.056, 18.633], [4.132, 1.096, 18.562], [9.192, 0.682, 16.405], [4.97, 8.161, 22.431], [4.972, 1.159, 22.433], [5.004, 5.204, 12.828], [1.095, 8.158, 23.93], [8.778, 4.654, 23.971], [5.275, 6.379, 18.361], [10.225, 8.157, 22.455], [5.243, 4.693, 20.326], [1.641, 0.262, 15.679], [0.352, 10.253, 18.337], [1.096, 1.159, 23.93], [8.782, 1.154, 23.972], [3.603, 6.089, 14.84], [9.109, 6.406, 22.161], [3.538, 4.658, 23.968], [4.138, 1.486, 16.363], [1.326, 6.324, 16.356], [6.595, 4.552, 10.516], [1.315, 7.795, 14.089], [10.475, 2.866, 18.332], [10.474, 4.656, 20.287], [6.645, 1.096, 14.887], [7.501, 10.095, 15.882], [0.209, 9.998, 16.464], [2.334, 2.366, 15.926], [8.543, 9.577, 14.187], [9.347, 5.987, 14.487], [4.25, 8.181, 16.766], [3.082, 9.884, 18.463], [4.021, 8.246, 18.637], [5.875, 2.946, 15.764], [10.495, 1.196, 20.349], [7.96, 2.763, 18.257], [10.183, 6.366, 12.693], [8.906, 7.826, 12.273], [4.756, 4.605, 16.674], [2.871, 9.03, 14.117], [2.556, 1.236, 20.028], [2.662, 2.81, 17.994]]}, "structure_after_r2SCAN": {"cell_angstrom": [10.5, 10.5, 29.0], "elements": "Si Si Si O O Si O Si O O O O O Si O Si O Si O O O Si O O Si O O O O O Si Si Si O Si Si O Si O O O O Si O Si O O O O O Si Si O O O Si Si O O O Si O O Si O O O O O O O O Hf O O O Hf O O O O O O O O O O O Hf Hf O O O O Hf O Hf Hf Hf Hf Hf O O O O Hf O Hf O Hf Hf O O O O Hf O O Hf O Hf Hf Hf O O Hf Hf O Hf Hf O O O O Hf O O O O O O O O O Po O O O O O Po Ga Po O O O O Ga Po O O Po O O Po O O", "tags": "10000010011110101010001000001111110011000001101000111111111011110110100012221221221222211111122111212121121212221121112221122111221221211122122111111111111111111111111", "positions_angstrom": [[5.134, 5.212, 11.125], [4.351, 6.326, 8.61], [2.448, 8.462, 7.761], [2.838, 4.144, 5.921], [7.627, 9.33, 5.064], [5.653, 1.527, 7.511], [5.208, 0.696, 8.805], [7.677, 0.293, 5.758], [6.146, 0.677, 6.191], [2.376, 4.538, 12.786], [2.612, 5.821, 17.865], [4.015, 6.109, 10.166], [5.967, 6.738, 11.398], [7.079, 5.138, 5.864], [8.697, 10.248, 11.633], [1.261, 4.443, 6.171], [1.358, 4.019, 10.345], [0.442, 7.311, 6.112], [4.987, 9.005, 10.284], [1.574, 8.473, 6.378], [0.241, 3.421, 5.37], [9.214, 2.897, 5.686], [8.701, 5.028, 11.887], [8.537, 1.519, 5.027], [8.112, 7.9, 5.694], [5.745, 7.101, 8.452], [7.882, 7.853, 7.314], [10.353, 6.924, 7.563], [9.28, 4.182, 9.522], [0.086, 5.964, 18.148], [0.05, 7.623, 9.041], [9.629, 10.304, 10.313], [8.088, 4.98, 10.374], [0.261, 6.248, 9.921], [7.291, 6.694, 8.304], [4.309, 4.074, 6.6], [4.031, 8.149, 12.617], [3.734, 4.7, 13.693], [3.362, 9.729, 8.109], [4.557, 2.524, 6.912], [8.149, 4.062, 5.302], [8.451, 0.153, 7.176], [8.473, 1.536, 8.044], [9.591, 8.825, 9.582], [4.201, 10.144, 9.451], [7.405, 5.312, 7.455], [1.48, 8.362, 9.045], [3.285, 7.091, 7.676], [7.002, 2.208, 8.114], [9.685, 7.836, 5.259], [5.364, 8.185, 11.655], [7.951, 5.221, 15.265], [8.104, 6.472, 9.661], [4.06, 3.785, 10.909], [8.678, 4.54, 16.516], [8.136, 9.122, 12.635], [1.988, 0.604, 11.476], [9.079, 1.048, 9.449], [0.63, 0.199, 10.728], [4.376, 4.826, 8.034], [2.544, 3.625, 11.382], [4.039, 3.196, 14.413], [2.091, 2.151, 11.902], [0.334, 4.675, 9.286], [0.984, 4.418, 7.791], [3.219, 0.34, 10.5], [2.037, 10.266, 12.864], [9.368, 2.627, 7.284], [6.534, 9.005, 12.479], [7.318, 6.586, 5.129], [1.026, 5.926, 5.533], [5.529, 4.662, 5.674], [1.536, 9.664, 19.826], [3.8, 6.166, 22.107], [6.287, 0.92, 23.866], [3.8, 9.665, 22.109], [6.611, 2.602, 19.843], [6.329, 6.166, 21.91], [1.082, 6.162, 21.93], [6.982, 4.077, 14.599], [6.286, 4.417, 23.864], [3.488, 0.912, 23.927], [5.196, 0.874, 20.275], [8.727, 7.914, 23.93], [1.042, 4.412, 23.887], [6.287, 7.922, 23.86], [9.056, 2.659, 22.115], [1.202, 4.209, 15.82], [6.635, 9.67, 19.786], [5.049, 6.304, 16.188], [7.672, 4.371, 19.965], [2.486, 4.324, 19.966], [8.192, 9.565, 18.34], [6.329, 9.673, 21.906], [2.339, 6.163, 23.51], [7.716, 7.912, 20.134], [1.357, 6.029, 19.81], [9.059, 4.287, 18.444], [10.174, 0.911, 22.41], [9.182, 0.943, 18.642], [7.58, 9.664, 23.494], [5.679, 10.162, 18.06], [1.084, 9.664, 21.929], [9.982, 8.093, 16.653], [2.488, 7.698, 19.797], [2.338, 2.662, 23.51], [8.045, 6.216, 18.365], [10.171, 4.411, 22.412], [5.179, 8.056, 20.09], [7.58, 6.164, 23.497], [2.338, 9.663, 23.51], [9.056, 9.662, 22.113], [0.0, 7.865, 20.169], [6.933, 6.483, 15.598], [6.331, 2.662, 21.907], [1.268, 2.623, 19.794], [5.199, 2.656, 18.404], [7.768, 0.89, 20.116], [7.579, 2.66, 23.496], [3.487, 7.913, 23.926], [4.918, 4.416, 22.391], [4.032, 4.353, 18.594], [6.616, 6.201, 19.822], [1.084, 2.657, 21.928], [3.802, 2.664, 22.111], [9.211, 7.805, 18.601], [4.085, 0.852, 18.492], [9.108, 0.472, 16.401], [4.917, 7.917, 22.388], [4.919, 0.915, 22.39], [4.985, 5.066, 12.786], [1.043, 7.914, 23.887], [8.726, 4.41, 23.928], [5.179, 6.156, 18.332], [10.172, 7.913, 22.412], [5.183, 4.442, 20.271], [1.538, 0.124, 15.704], [0.302, 10.004, 18.298], [1.043, 0.915, 23.887], [8.729, 0.91, 23.929], [3.565, 5.888, 14.812], [9.057, 6.163, 22.118], [3.486, 4.415, 23.925], [4.04, 1.277, 16.301], [1.245, 6.098, 16.321], [6.538, 4.5, 10.455], [1.332, 7.698, 14.083], [10.427, 2.624, 18.282], [10.416, 4.418, 20.232], [6.566, 0.861, 14.93], [7.457, 9.872, 15.858], [0.119, 9.778, 16.432], [2.236, 2.161, 15.904], [8.524, 9.434, 14.18], [9.264, 5.825, 14.444], [4.19, 7.958, 16.714], [3.034, 9.633, 18.428], [3.966, 7.997, 18.593], [5.758, 2.74, 15.682], [10.453, 0.952, 20.3], [7.903, 2.53, 18.217], [10.094, 6.233, 12.672], [8.96, 7.772, 12.226], [4.712, 4.377, 16.637], [2.86, 8.93, 14.095], [2.509, 1.002, 19.958], [2.59, 2.607, 17.946]]}, "run_times": ["melt and quench of 2 cells with the learned potential PET-MAD, 64 runs (167 atoms): 2,151 to 11,276 s each on 4 vCPUs (AMD EPYC, Intel Xeon).", "r²SCAN relaxation, 127 runs (167 atoms): 520 to 3,984 s each on 16 vCPUs (AMD EPYC, Intel Xeon).", "HSE06 single point, 4 runs (167 atoms): 663 to 1,108 s each on 16 vCPUs (AMD EPYC, Intel Xeon)."]}